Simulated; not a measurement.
{"step": "TiH(NH2)* → Ti(NH2)* + H*", "face": "TiN(100)", "about": "Part of a network of reactions for the thermal atomic layer deposition of TiN on itself. The slab was cut from the crystal at rev-vdW-DF2's lattice (a = 4.230 Å), and is 6.4 Å thick, with its lowest 50% of atoms held and N and Ti outermost. In rev-vdW-DF2 it had the lowest surface energy of 6 endings with the film's own formula, of 6 low-index faces that aren't polar, each in its smallest cell. In rev-vdW-DF2's tests of this slab with Cl, CO and an adatom, a finer k-mesh than the energies' moved an energy of adsorption by up to 0.03 eV (1.4%), a wider cell (where the site was the same) by 0.010 eV (0.5%), and more held layers by 0.12 eV (6.2%), where the percentages are of those energies' mean size. Its low work function can bring the program's warning of density in the vacuum, but 7.5 Å more vacuum moved the energies of NH₃, NH₂ and Br by under 0.001 eV (0.1% of their binding). Vibrations are taken on a rigid slab, so by the reduced mass the stretch of a bond to one of its N, other than H's, can be a quarter or more too low.", "method": "Plane-wave PAW DFT in our DFT code. rev-vdW-DF2 made the structures and vibrations, from starts that learned potentials proposed, and r²SCAN+rVV10, optB88-vdW and RPBE are single points on those structures. optB88-vdW is close kin to rev-vdW-DF2, so their agreement shows little, and RPBE has no dispersion, so it binds large fragments too weakly. A star marks what is adsorbed. Each fragment is alone in its cell on a clean face, where a film that grows is crowded and rough. Energies are electronic, with no zero-point energy unless they say so. The slab is Ti48N48, with its lowest 48 atoms held, in a cell of 1.07 nm² by 22.5 Å, with a dipole correction. Its k-mesh is 2×2 shifted for structures and 3×3 for energies, which are extrapolated from a Gaussian smearing of 0.2 eV. Each energy had a search for lower electronic states. rev-vdW-DF2's also tested for a magnet, and the other methods have spin only where it found one. Wavenumbers are with the slab held still, so by the reduced mass the stretch of a bond to one of its atoms is too low, by up to about half where that atom is much the lighter. Reactants and products are each at their lowest found, and apart, from runs that aren't among those timed here. Atoms count as bonded within 1.22 times the sum of their covalent radii plus 0.1 Å, and hollows of different stacking aren't told apart.", "search": "The learned potential PET-MAD began 18 scans and 40 guesses with the bonds half made, and refined the lowest, which it also tried at 24 other places. Another learned potential climbed from 32 copies of the lowest tops. DFT tried 3 of the lowest paths, and a lower one may exist. Moves between sites and conformers are taken to be faster than the step. One calculator jumped between all these structures, which is the likely cause of any warning on its trajectory's energy.", "known_errors": ["Against 15 barriers of small molecules on Ru, Rh, Ir and NiAl, derived from measurements (three are those of functionals that match molecular beams, one of them RPBE), the mean absolute error was 0.41 eV (46% of the mean size) in rev-vdW-DF2, 0.50 (55%) in r²SCAN+rVV10, 0.35 (39%) in optB88-vdW and 0.16 (18%) in RPBE. On average rev-vdW-DF2 put the 7 from the gas 0.56 eV (77%) too low, the 5 splittings on the surface 0.29 eV (31%) too low and the 3 recombinations 0.28 eV (22%) too high. In rev-vdW-DF2, 29 differences between them of over 0.2 eV (0.87 on average) were 58% off, and 86% had the right sign. So rev-vdW-DF2 missed our pass mark (0.2 eV and 25%, with differences under 50% off and 85% right in sign). RPBE met it. Trends between faces are barely tested. No measured case had a halogen, a precursor or a large ligand, or was on Mo or a silicide.", "In all 26 whole reactions that were checked against tabulated enthalpies (of metal halides, carbonyls and RuO₄), all four methods put the way from the gaseous precursor to the film too far uphill, by a mean 1.6 to 1.9 eV a molecule (47% to 57% of the mean size). Their spread doesn't show this error, and how it's shared among the steps is unknown.", "A random 162 steps were searched again on PET-MAD alone, about three times as hard and from another seed. In rev-vdW-DF2 its top was over 0.1 eV lower (about 14% of a typical barrier) in 24, and that much higher in 11. Only 10 of the lower ones were converged saddles that lead to the products, and those were at most 0.5 eV lower.", "As a test of the program alone, VASP made r²SCAN+rVV10 single points on the same structures for 1099 steps of smaller fragments without spin. Its barriers differed from our DFT code's by a mean 0.004 eV (0.6% of their mean size), and by at most 0.03."], "outcome": "The top is a saddle that was converged on DFT's forces, with a negative curvature along its mode. DFT relaxations from its two sides gave the structures before and after it. Those could stop at 0.05 eV/Å, so either may be a shelf and no true minimum.", "top_above_the_reactants_eV": {"rev-vdW-DF2": 1.69, "r²SCAN+rVV10": 1.83, "optB88-vdW": 1.7, "RPBE": 1.73, "range": "0.14 eV, 8% of their mean size (0.14 eV without RPBE)"}, "reaction_energy_eV": {"rev-vdW-DF2": 1.38, "r²SCAN+rVV10": 1.27, "optB88-vdW": 1.35, "RPBE": 1.31, "range": "0.11 eV, 8% of their mean size (0.11 eV without RPBE)", "signs": "agree"}, "rates": {"about": "By transition-state theory, at kT/h over the highest in free energy of the top and the two sides, with no tunnelling, diffusion or count of equivalent paths. Where two fragments meet, a constant is per site, and is to be multiplied by both coverages. The adsorbate's atoms vibrate harmonically on a rigid slab, with imaginary modes and those under 50 cm⁻¹ raised to that, which understates the entropy of what is loosely bound.", "°C": [200, 300, 400], "forward": {"rev-vdW-DF2_zero_point_change_to_the_top_eV": -0.07, "rev-vdW-DF2_prefactor_over_the_top_at_300_°C_per_s": "1.1e+13", "log10_rate_constant_per_s": {"rev-vdW-DF2": [-4.2, -1.1, 1.0], "r²SCAN+rVV10": [-5.7, -2.4, 0.0], "optB88-vdW": [-4.4, -1.3, 0.9], "RPBE": [-4.7, -1.6, 0.7], "range": [1.5, 1.3, 1.0], "range_without_RPBE": [1.5, 1.3, 1.0]}}, "backward": {"rev-vdW-DF2_zero_point_change_to_the_top_eV": -0.04, "rev-vdW-DF2_prefactor_over_the_top_at_300_°C_per_s": "7.4e+12", "log10_rate_constant_per_s": {"rev-vdW-DF2": [10.1, 10.6, 11.0], "r²SCAN+rVV10": [7.3, 8.3, 9.0], "optB88-vdW": [9.5, 10.2, 10.6], "RPBE": [8.8, 9.5, 10.0], "range": [2.8, 2.3, 2.0], "range_without_RPBE": [2.8, 2.3, 2.0]}}}, "in_rev-vdW-DF2": {"apart": {"TiH(NH2)*": "Ti to 1 N and 4 Ti; H to 1 Ti; N to 1 Ti", "Ti(NH2)*": "Ti to 1 N and 4 Ti; N to 1 Ti", "H*": "H to 1 Ti"}, "along_the_path": {"before": {"eV_against_the_top_on_the_structures_mesh": -1.71, "parting_Ti1–H2_Å": 1.89, "bonded": "Ti to 1 N and 4 Ti; H to 1 Ti; N to 1 Ti"}, "top": {"eV_against_the_top_on_the_structures_mesh": 0.0, "parting_Ti1–H2_Å": 3.6, "bonded": "Ti to 1 N and 4 Ti; H to 1 Ti; N to 1 Ti"}, "after": {"eV_against_the_top_on_the_structures_mesh": -0.3, "parting_Ti1–H2_Å": 4.82, "bonded": "Ti to 1 N and 4 Ti; H to 1 Ti; N to 1 Ti"}}, "at_the_top": {"bonds_to_the_slab_Å": {"Ti1–N(s)": [1.87], "Ti1–Ti(s)": [2.9, 2.92, 2.94, 2.95], "H2–Ti(s)": [1.98], "N3–Ti(s)": [2.22]}, "own_bonds_Å": {"Ti1–N3": 2.0, "N3–H4": 1.03, "N3–H5": 1.03}, "bader_charge_e": -0.17, "bader_charges_e": {"Ti1": 0.93, "H2": -0.5, "N3": -1.29, "H4": 0.35, "H5": 0.35}, "work_function_eV": {"clean": 3.17, "with_it": 3.16}, "d_band_centre_of_the_bonded_atoms_when_clean_eV": 0.79, "largest_move_of_a_slab_atom_Å": 0.18, "wavenumbers_cm-1": "444i 79 130 132 298 332 440 525 561 571 754 924 1436 3327 3419", "structure_Å": "Ti1 0.00 0.00 1.87; H2 -3.54 0.57 1.59; N3 1.94 0.39 2.18; H4 2.52 -0.35 2.60; H5 2.21 1.30 2.57; Ti(s) -2.20 -0.40 -0.05; Ti(s) -0.41 2.13 -0.09; Ti(s) 2.16 0.40 -0.03; Ti(s) 0.42 -2.17 -0.07; N(s) -0.02 -0.03 0.00; Ti(s) -4.52 1.19 -0.01"}}, "run_times": ["a search for a fragment's poses with the learned potential PET-MAD (101 atoms): 169 s on 16 vCPUs (AMD EPYC).", "a search for a step's saddles with the learned potential PET-MAD (101 atoms): 1,186 s on 16 vCPUs (Intel Xeon).", "rev-vdW-DF2 search for a saddle and its ends in our DFT code, with the learned potential PET-MAD choosing the steps, 2 runs (101 atoms): 2,019 to 3,200 s each on 16 vCPUs (Intel Xeon).", "rev-vdW-DF2 relaxation of a slab in our DFT code (96 atoms): 72 s on 16 vCPUs (Intel Xeon).", "rev-vdW-DF2 single point on a slab in our DFT code, with a search for lower electronic states, 2 runs (96 atoms): 50 to 317 s each on 16 vCPUs (AMD EPYC, Intel Xeon).", "r²SCAN+rVV10 single point on a slab in our DFT code, with a search for lower electronic states, 2 runs (96 to 101 atoms): 131 to 170 s each on 16 vCPUs (AMD EPYC).", "optB88-vdW single point on a slab in our DFT code, with a search for lower electronic states, 2 runs (96 to 101 atoms): 105 to 120 s each on 16 vCPUs (Intel Xeon).", "RPBE single point on a slab in our DFT code, with a search for lower electronic states, 2 runs (96 to 101 atoms): 47 to 83 s each on 16 vCPUs (Intel Xeon).", "searches for saddles and their ends with a learned potential, and not DFT (101 atoms): 33 s on one shared H100.", "rev-vdW-DF2 single point on a slab in our DFT code, with a search for lower electronic states (101 atoms): 325 s on 32 vCPUs (Intel Xeon).", "rev-vdW-DF2 force constants of an adsorbate by finite differences in our DFT code (101 atoms): 578 s on 16 vCPUs (AMD EPYC)."]}